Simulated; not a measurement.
{"property": "local vibrational modes of a defect", "host": "germanium", "formula": "Ge", "defect": "C on a site of Ge paired with Sb on a site of Ge", "symbol": "C_Ge–Sb_Ge", "charge": "+1", "space_group_of_the_host": "Fd-3m", "series": ["Local modes of C on a site of Ge paired with another defect, in germanium", "Local modes of C_Ge–Sb_Ge in germanium, by charge", "Local modes of C_Ge–Sb_Ge(+1) across hosts"], "method": "Every value is calculated by DFT, and not measured, in the plane-wave PAW program VASP 6.6.1, and is in the meta-GGA r²SCAN unless it's under another method's name. The cell has 64 sites, on the measured lattice (at 298 K, doi:10.1107/S0021889875010965), with a shifted 2×2×2 k-mesh, a cutoff of 500 eV and the PAW files C_GW_new, Ge_d and Sb_GW. Its charge has a uniform background, and its forces no correction for that. Each run began with a rough one in PBEsol, from neutral atoms, whose mismatch in charge can set off a BRMIX warning there. The form and spin that it starts from were the lowest at this charge in HSE06, in a search of many sites, shapes and spins in our DFT code, on an earlier build, in which this charge is stable for some Fermi levels. That leaves out states whose carrier spreads into the host's bands. Such a search misses a lower form in about 4% of cases. r²SCAN relaxed that start, and moved the light atom (C#1) by ±0.02 Å along three axes. The other force constants began as the perfect supercell's in r²SCAN, with guessed springs for new bonds. Those that a local mode needs were then calculated, by further moves along it, until at least 95% of it lay along calculated moves. That analysis is by our own code. To compare methods, r²SCAN, the screened hybrid HSE06 and the GGAs PBEsol and RPBE were each set to relax the defect in a cell of 64 sites with one k-point, and to move it there along the highest of those modes, up to three (only the highest of a degenerate set), allowing for a small change in their shape. All keep that one lattice. Each method's own would change its values. There is no dispersion term, spin–orbit coupling, temperature or zero-point expansion of the lattice.", "lab_check": "For modes of heavier atoms, r²SCAN passed a check against 45 measured lines in semiconductors, with none in an oxide. It found no mode for one. Its harmonic values of the rest were 2.0% off on average and 9% at worst, and its changes between defects in one host were 8% off, with the right sign in 269 of the 270 that were over 3%. HSE06 was about 2% off, and PBEsol and RPBE 3 to 4% too low. Over both H and heavier atoms, 45 isotope shifts were 4.6% off. Most of the measured lines were read in abstracts, reviews and tables, and no mode in a gap of the host's bands was among them.", "known_error": "No larger cell was tried in this host. In silicon, a cell of this size with this k-mesh mostly gave wavenumbers up to 3% lower than one of 216 sites, and another structure for H beside Pt or Ag. Harder PAW files at 950 eV changed 115 defects' modes by 0.5% on average and 7% at most. Moving every atom changed three defects' by at most 0.2%. A mode near a band's edge can count as local in one cell and not in another, and one can be missed if it's weakly localised, above all in a gap, or if it lies mostly on a displaced neighbour. Under 1,000 cm⁻¹ HSE06's values, which come from its forces, are now and then rough. ", "definitions": "A local mode here lies outside the perfect crystal's phonon bands (over 1% above their top, or in a gap and 2.5% clear of them), and has at least 30% of its kinetic energy on the light atoms and their neighbours. The defect's other atoms may have modes of their own, which are given apart, and only where they were calculated and lie over 2% above the bands. The point group is that of the atoms within about 3 Å of the defect, to 0.05 Å. Modes that it makes degenerate are given as one, at their mean, since the cell's shape and its k-points can split them, and can lower the point group too. Wavenumbers are harmonic unless they're called anharmonic, and are for each element's commonest isotope. Whether a mode shows in infrared absorption or Raman scattering isn't calculated. A light atom's force constants and own wavenumbers are with every other atom held, along its three principal axes, and aren't lines of a spectrum. Its quartiles are those of the wavenumbers among which its kinetic energy along that axis is shared once all atoms move. Inside the host's bands these are rough, since they rest mostly on the perfect crystal's force constants, and are no sharp lines. A small v is a vacancy.", "structure_in_r²SCAN": {"shape": "One C lies on a 4-fold site of Ge, with 3 Ge at 2.11 Å and 1 Sb at 2.28 Å. One Sb lies on a 4-fold site of Ge, with 1 C at 2.28 Å and 3 Ge at 2.67 Å. Those two atoms are 2.28 Å apart.", "point_group": "C3v", "atoms_Å": {"C#1": "0.000 0.000 0.000", "Ge#2": "-1.277 1.187 -1.186", "Ge#3": "1.187 1.187 1.277", "Ge#4": "1.187 -1.277 -1.187", "Sb#5": "-1.315 -1.315 1.315"}, "largest_force_left_eV/Å": 0.007}, "electrons_in_r²SCAN": {"net_spin_μB": 0, "least_gap_within_one_spin_at_the_k_point_eV": 0.72, "energies_of_other_net_spins_above_it_unrelaxed_with_64_sites_and_one_k_point_eV": {"2 μB": 0.7}}, "top_of_the_host's_phonon_bands_in_r²SCAN": "297 cm⁻¹, from the force constants of a perfect cell of 216 sites.", "local_modes": [{"r²SCAN_wavenumber_cm⁻¹": 514, "degeneracy": 2, "split_in_this_cell_into_cm⁻¹": [515, 514], "lies": "73% above the host's phonon bands", "shares_of_its_kinetic_energy": {"C#1": 0.94}, "isotopes_in_r²SCAN": [{"change": "¹³C in place of ¹²C at C#1", "wavenumber_cm⁻¹": 495, "shift_cm⁻¹": -19.0}], "by_method_with_64_sites_and_one_k_point_cm⁻¹": {"r²SCAN": 525, "HSE06": 545, "PBEsol": 523, "RPBE": 529}, "methods'_range_as_%_of_their_mean": 4.2}, {"r²SCAN_wavenumber_cm⁻¹": 491, "degeneracy": 1, "lies": "66% above the host's phonon bands", "shares_of_its_kinetic_energy": {"C#1": 0.95}, "moves_for_a_longest_of_1": {"C#1": "0.58 0.58 -0.57"}, "changes_of_bonds_with_those_moves": {"C#1–Ge#2": -0.32, "C#1–Ge#4": -0.32, "C#1–Ge#3": -0.34, "C#1–Sb#5": 1.04}, "direction_of_C#1's_move": "1° from a ⟨111⟩ direction", "isotopes_in_r²SCAN": [{"change": "¹³C in place of ¹²C at C#1", "wavenumber_cm⁻¹": 473, "shift_cm⁻¹": -18.3}], "by_method_with_64_sites_and_one_k_point_cm⁻¹": {"r²SCAN": 471, "HSE06": 493, "PBEsol": 466, "RPBE": 473}, "methods'_range_as_%_of_their_mean": 5.5}], "light_atoms_in_r²SCAN": [{"atom": "C#1", "neighbours_Å": {"Ge#2": 2.108, "Ge#4": 2.109, "Ge#3": 2.109, "Sb#5": 2.278}, "principal_axes": [{"axis": "0.81 -0.47 0.36", "force_constant_eV/Å²": 11.0, "own_wavenumber_cm⁻¹": 500, "quartiles_cm⁻¹": [510, 510, 510]}, {"axis": "0.06 0.66 0.75", "force_constant_eV/Å²": 11.0, "own_wavenumber_cm⁻¹": 500, "quartiles_cm⁻¹": [510, 510, 510]}, {"axis": "0.59 0.58 -0.56", "force_constant_eV/Å²": 10.2, "own_wavenumber_cm⁻¹": 480, "quartiles_cm⁻¹": [490, 490, 490]}]}], "bonds_by_method_with_64_sites_and_one_k_point_Å": {"mean from C#1 to Ge#2, Ge#4 and Ge#3": {"r²SCAN": 2.104, "HSE06": 2.097, "PBEsol": 2.089, "RPBE": 2.094}}, "host_crystal": {"primitive_cell_Å": ["0.0000 2.8289 -2.8289", "-2.8285 -2.8288 0.0000", "0.0000 2.8289 2.8289"], "supercell_matrices": {"64 sites": [[2, 4, 2], [2, 0, 2], [2, 0, -2]]}}, "run_times": ["r²SCAN relaxation, force constants and local modes, in VASP, in the small cell, on a 2×2×2 k-mesh (64 atoms): 4,695 s on 32 vCPUs (AMD EPYC).", "r²SCAN relaxation and displacements, in VASP, in the small cell (64 atoms): 1,629 s on 16 vCPUs (AMD EPYC).", "HSE06 relaxation and displacements, in VASP, in the small cell (64 atoms): 3,863 s on 32 vCPUs (AMD EPYC).", "PBEsol relaxation and displacements, in VASP, in the small cell (64 atoms): 721 s on 16 vCPUs (AMD EPYC).", "RPBE relaxation and displacements, in VASP, in the small cell (64 atoms): 643 s on 16 vCPUs (AMD EPYC).", "r²SCAN single point at another spin, in VASP, in the small cell (64 atoms): 205 s on 32 vCPUs (AMD EPYC)."]}